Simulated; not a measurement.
{"material": "Nb₃Ga₂ on 3C-SiC(001)", "family": "contacts to silicon carbide", "design": {"semiconductor": "3C-SiC", "face": "(001)", "contact": "Nb3Ga2"}, "name": "Nb₃Ga₂ on 3C-SiC(001)", "semiconductor": "3C-SiC", "semiconductor_face": "(001)", "contact": "Nb3Ga2", "contact_structure": "relaxed from COD 1523839", "contact_space_group": "P4/mbm", "spin": "none, so any magnetic order is left out", "terminating_element": null, "segregated_element": null, "method": "Periodic cells of alternating semiconductor and contact, each with two interfaces and its own orientation of the contact, which takes the strain. The learned potential PET-MAD chose each cell's endings and arrangement. Our DFT code then relaxed all but the semiconductor's middle in r²SCAN (PAW, 480 eV). A barrier joins r²SCAN's Fermi level to the bulk's HSE06 band edges through the electrostatic potential in that middle, with spin–orbit coupling in the valence edge. It and the interface energy are means of the cell's two interfaces. The interface energy is against the bulk semiconductor and the strained contact, whose strain energy is the learned potential's, at the chemical potentials given, which are in the middle of any range that is left free, and against the pure element for any added atoms. That with no reservoir has each cell at the potentials that favour it least, of those that the two crystals allow. A relaxation has settled once its forces are under 0.12 eV/Å and the next step promises under 0.03 eV, or once they are under 0.35 eV/Å and two steps have gained under 0.03 eV.", "check_against_measurements": {"summary": "This method failed its comparison with measurements on such contacts. Against 8 published barriers of cleanly laid or reacted contacts on bare 6H-SiC, it was 0.39 eV off (root mean square), and 0.18 eV too high on average. Seven more, on oxygen-covered 3C-SiC, were 0.71 eV too low. Over all 15, the difference between two contacts was 0.51 eV off, which is worse than the 0.41 eV of predicting none, and had the right sign in only 12 of 23 pairs that differ by 0.2 eV or more. Most compounds, and interface energies, are unchecked. The calculated gaps are 0.11 to 0.14 eV under the measured ones in Hara's thesis (Kyoto University). So these values are this method's, and aren't known to be a real contact's.", "properties": {}}, "notes": ["with one cell, the barrier is that of the arrangement found, and another search could give a different one", "every interface is clean and at 0 K; the search lets the outer 3 to 4 Å of each crystal mix, which for a reactive metal can take up most or all of the contact, as that may be only 11 Å thick", "the search is short and can miss the lowest arrangement, and the barriers have no image lowering or band bending", "the k-mesh is shifted to leave out the zone's centre, so states at a band's very edge aren't sampled; a negative barrier means that the Fermi level lies in the band, and its size is rough", "VASP supplied the band edges' small steps from the k-mesh to the true extrema, and the spin–orbit shift"], "electron_barrier_eV": 0.58, "hole_barrier_eV": 1.64, "hse06_band_gap_eV": 2.22, "interface_energy_J_per_m2": 1.8, "interface_energy_with_no_reservoir_J_per_m2": 2.1, "values_are": "means over the cells", "cells_without_a_result": 0, "barrier_standard_error_eV": 0.31, "barrier_standard_error_is": "from the difference between a cell's two interfaces", "chemical_potentials_against_the_elements_eV": {"Si": -0.36, "C": -0.36, "Nb": -0.37, "Ga": -0.56}, "cells": [{"contact_face": "(001)", "contact_strains_percent": [-0.3, -0.3], "area_angstrom2": 47.4, "formula": "C46Ga16Nb24Si51", "electron_barrier_eV": 0.58, "hole_barrier_eV": 1.64, "interface_energy_J_per_m2": 1.8, "rough_electron_barriers_at_the_semiconductors_upper_and_lower_faces_from_the_field_in_its_middle_eV": [0.89, 0.27], "k_mesh": [4, 4, 1], "largest_force_eV_per_angstrom": 0.033, "relaxation_settled": true, "thickest_mixed_layer_angstrom": 0.0, "contact_atoms": 40, "contact_atoms_over_3.6_angstrom_from_the_semiconductors": 24, "structure_from_the_learned_potential": {"lattice_angstrom": [[3.079, 6.157, 0.0], [-6.157, 3.079, 0.0], [1.533, -1.557, 36.414]], "species": ["Nb", "Nb", "Nb", "Nb", "Nb", "Nb", "Ga", "Ga", "Ga", "Ga", "Si", "Si", "Si", "Si", "Si", "C", "C", "C", "C", "C", "Si", "Si", "Si", "Si", "Si", "C", "C", "C", "C", "C", "Si", "Si", "Si", "Si", "Si", "C", "C", "C", "C", "C", "Si", "Si", "Si", "Si", "Si", "C", "C", "C", "C", "C", "Si", "Si", "Si", "Si", "Si", "C", "C", "C", "C", "C", "Si", "Si", "Si", "Si", "Si", "C", "C", "C", "C", "C", "Si", "Si", "Si", "Si", "Si", "C", "C", "C", "C", "C", "Si", "Si", "Si", "Si", "Si", "C", "C", "C", "C", "C", "Si", "Si", "Si", "Si", "Si", "C", "C", "C", "C", "C", "Si", "Si", "Si", "Si", "Si", "Si", "C", "Nb", "Nb", "Nb", "Nb", "Ga", "Ga", "Ga", "Ga", "Nb", "Nb", "Nb", "Nb", "Nb", "Nb", "Nb", "Nb", "Ga", "Ga", "Ga", "Ga", "Nb", "Nb", "Nb", "Nb", "Nb", "Nb", "Ga", "Ga", "Ga", "Ga"], "cartesian_positions_angstrom": [[-4.066, 3.019, -14.218], [1.005, 3.165, -14.219], [1.598, 6.669, -14.201], [-1.584, 5.677, -14.206], [-1.534, 3.087, -12.76], [-3.075, 7.709, -12.65], [0.335, 1.177, -12.316], [-3.395, 5.007, -12.317], [0.375, 4.936, -12.304], [-0.367, 7.412, -12.299], [-1.507, 1.595, -10.438], [-1.582, 4.57, -10.436], [1.8, 4.63, -10.32], [-1.8, 7.695, -10.318], [-4.611, 4.624, -10.24], [1.557, 6.203, -9.302], [-1.558, 6.121, -9.301], [-1.541, 3.082, -9.254], [1.529, 3.105, -9.226], [-4.609, 3.064, -9.226], [0.0, 6.161, -8.216], [-0.011, 3.098, -8.163], [-3.068, 3.067, -8.161], [-0.005, 0.027, -8.158], [-3.073, 6.14, -8.157], [0.0, 4.639, -7.095], [-0.002, 7.682, -7.094], [-3.08, 7.701, -7.09], [-3.079, 4.609, -7.075], [-0.001, 1.556, -7.076], [-1.539, 7.696, -5.993], [1.537, 4.622, -5.993], [-1.536, 4.624, -5.989], [-1.543, 1.538, -5.989], [-4.618, 4.62, -5.984], [-4.618, 3.078, -4.903], [1.539, 3.083, -4.903], [1.54, 6.159, -4.902], [-1.54, 3.081, -4.904], [-1.54, 6.16, -4.901], [0.0, 6.157, -3.81], [-3.079, 3.079, -3.81], [-3.079, 6.157, -3.81], [0.0, 0.0, -3.81], [0.0, 3.079, -3.81], [-3.079, 1.539, -2.721], [-3.079, 4.618, -2.721], [-3.079, 7.696, -2.721], [0.0, 1.539, -2.721], [0.0, 4.618, -2.721], [1.539, 4.618, -1.633], [-1.539, 1.539, -1.633], [-1.539, 4.618, -1.633], [-1.539, 7.696, -1.633], [-4.618, 4.618, -1.633], [1.539, 6.157, -0.544], [-1.539, 3.079, -0.544], [-1.539, 6.157, -0.544], [-4.618, 3.079, -0.544], [1.539, 3.079, -0.544], [-3.079, 6.157, 0.544], [0.0, 0.0, 0.544], [0.0, 3.079, 0.544], [0.0, 6.157, 0.544], [-3.079, 3.079, 0.544], [-3.079, 7.696, 1.633], [0.0, 1.539, 1.633], [0.0, 4.618, 1.633], [-3.079, 1.539, 1.633], [-3.079, 4.618, 1.633], [-1.539, 4.618, 2.721], [-1.539, 7.696, 2.721], [-4.618, 4.618, 2.721], [1.539, 4.618, 2.721], [-1.539, 1.539, 2.721], [-1.539, 6.157, 3.81], [-4.618, 3.079, 3.81], [1.539, 3.079, 3.81], [1.539, 6.157, 3.81], [-1.539, 3.079, 3.81], [-0.004, 3.075, 4.906], [-0.001, 6.155, 4.899], [-3.078, 3.077, 4.906], [-3.077, 6.155, 4.899], [0.004, 0.001, 4.905], [-3.064, 7.692, 5.986], [-0.016, 4.618, 5.986], [-3.086, 4.622, 5.992], [0.007, 7.688, 5.992], [0.0, 1.537, 6.006], [1.54, 4.615, 7.048], [-1.519, 7.679, 7.095], [-1.56, 4.628, 7.096], [-1.542, 1.535, 7.1], [-4.614, 4.615, 7.101], [1.54, 6.128, 8.151], [1.539, 3.102, 8.151], [-4.587, 3.063, 8.172], [-1.571, 3.086, 8.172], [-1.54, 6.154, 8.224], [-0.011, 3.265, 9.193], [-3.069, 9.041, 9.194], [0.029, 6.109, 9.341], [-3.107, 6.206, 9.342], [-3.079, 3.071, 9.367], [0.006, 1.536, 10.888], [-1.536, 6.152, 11.39], [-3.375, 4.751, 11.546], [-2.774, 1.396, 11.549], [-2.868, 7.959, 11.557], [-0.208, 4.349, 11.556], [-4.282, 6.516, 13.323], [1.207, 5.784, 13.323], [-4.245, 2.729, 13.364], [-1.909, 3.419, 13.364], [0.0, 1.534, 13.451], [-1.538, 6.153, 13.609], [-0.06, 4.074, 15.14], [-3.629, 4.693, 15.143], [-2.526, 1.452, 15.144], [-3.015, 8.228, 15.139], [-1.537, 6.153, 16.929], [0.0, 1.535, 16.906], [1.157, 5.773, 16.926], [-1.917, 3.463, 16.905], [-4.238, 2.686, 16.904], [-4.232, 6.532, 16.926], [-0.087, 4.074, 18.674], [-3.615, 4.679, 18.673], [-2.539, 1.468, 18.674], [-2.986, 8.231, 18.675], [-1.537, 6.154, 20.408], [0.001, 1.535, 20.414], [1.16, 5.778, 20.422], [-1.915, 3.465, 20.449], [-4.24, 2.685, 20.45], [-4.235, 6.529, 20.423]]}, "structure_relaxed_in_r2scan": {"lattice_angstrom": [[3.079, 6.157, 0.0], [-6.157, 3.079, 0.0], [1.539, -1.539, 36.397]], "species": ["Nb", "Nb", "Nb", "Nb", "Nb", "Nb", "Ga", "Ga", "Ga", "Ga", "Si", "Si", "Si", "Si", "Si", "C", "C", "C", "C", "C", "Si", "Si", "Si", "Si", "Si", "C", "C", "C", "C", "C", "Si", "Si", "Si", "Si", "Si", "C", "C", "C", "C", "C", "Si", "Si", "Si", "Si", "Si", "C", "C", "C", "C", "C", "Si", "Si", "Si", "Si", "Si", "C", "C", "C", "C", "C", "Si", "Si", "Si", "Si", "Si", "C", "C", "C", "C", "C", "Si", "Si", "Si", "Si", "Si", "C", "C", "C", "C", "C", "Si", "Si", "Si", "Si", "Si", "C", "C", "C", "C", "C", "Si", "Si", "Si", "Si", "Si", "C", "C", "C", "C", "C", "Si", "Si", "Si", "Si", "Si", "Si", "C", "Nb", "Nb", "Nb", "Nb", "Ga", "Ga", "Ga", "Ga", "Nb", "Nb", "Nb", "Nb", "Nb", "Nb", "Nb", "Nb", "Ga", "Ga", "Ga", "Ga", "Nb", "Nb", "Nb", "Nb", "Nb", "Nb", "Ga", "Ga", "Ga", "Ga"], "cartesian_positions_angstrom": [[-4.098, 3.015, -14.216], [1.021, 3.139, -14.215], [1.616, 6.689, -14.188], [-1.615, 5.622, -14.187], [-1.539, 3.078, -12.709], [-3.079, 7.694, -12.652], [0.318, 1.143, -12.319], [-3.396, 5.011, -12.318], [0.375, 4.908, -12.318], [-0.374, 7.405, -12.317], [-1.509, 1.612, -10.411], [-1.57, 4.541, -10.411], [1.798, 4.619, -10.336], [-1.798, 7.691, -10.335], [-4.619, 4.616, -10.251], [1.557, 6.197, -9.307], [-1.557, 6.113, -9.307], [-1.54, 3.076, -9.21], [1.52, 3.095, -9.235], [-4.599, 3.058, -9.234], [-0.0, 6.156, -8.218], [-0.009, 3.093, -8.144], [-3.07, 3.062, -8.143], [-0.003, 0.023, -8.163], [-3.076, 6.131, -8.163], [0.003, 4.637, -7.086], [-0.004, 7.675, -7.086], [-3.079, 7.695, -7.096], [-3.082, 4.61, -7.066], [0.003, 1.545, -7.066], [-1.541, 7.692, -5.992], [1.54, 4.621, -5.993], [-1.536, 4.621, -5.987], [-1.543, 1.534, -5.988], [-4.618, 4.617, -5.977], [-4.618, 3.074, -4.901], [1.539, 3.082, -4.901], [1.541, 6.156, -4.9], [-1.539, 3.077, -4.904], [-1.541, 6.157, -4.9], [0.0, 6.157, -3.81], [-3.079, 3.079, -3.81], [-3.079, 6.157, -3.81], [0.0, 0.0, -3.81], [0.0, 3.079, -3.81], [-3.079, 1.539, -2.721], [-3.079, 4.618, -2.721], [-3.079, 7.696, -2.721], [0.0, 1.539, -2.721], [0.0, 4.618, -2.721], [1.539, 4.618, -1.633], [-1.539, 1.539, -1.633], [-1.539, 4.618, -1.633], [-1.539, 7.696, -1.633], [-4.618, 4.618, -1.633], [1.539, 6.157, -0.544], [-1.539, 3.079, -0.544], [-1.539, 6.157, -0.544], [-4.618, 3.079, -0.544], [1.539, 3.079, -0.544], [-3.079, 6.157, 0.544], [0.0, 0.0, 0.544], [0.0, 3.079, 0.544], [0.0, 6.157, 0.544], [-3.079, 3.079, 0.544], [-3.079, 7.696, 1.633], [0.0, 1.539, 1.633], [0.0, 4.618, 1.633], [-3.079, 1.539, 1.633], [-3.079, 4.618, 1.633], [-1.539, 4.618, 2.721], [-1.539, 7.696, 2.721], [-4.618, 4.618, 2.721], [1.539, 4.618, 2.721], [-1.539, 1.539, 2.721], [-1.539, 6.157, 3.81], [-4.618, 3.079, 3.81], [1.539, 3.079, 3.81], [1.539, 6.157, 3.81], [-1.539, 3.079, 3.81], [-0.004, 3.078, 4.903], [-0.002, 6.157, 4.897], [-3.078, 3.079, 4.904], [-3.077, 6.158, 4.897], [0.004, 0.001, 4.903], [-3.064, 7.693, 5.984], [-0.015, 4.622, 5.984], [-3.083, 4.625, 5.987], [0.005, 7.69, 5.988], [0.0, 1.54, 5.997], [1.539, 4.619, 7.041], [-1.519, 7.683, 7.09], [-1.559, 4.633, 7.09], [-1.542, 1.538, 7.087], [-4.615, 4.62, 7.087], [1.538, 6.133, 8.145], [1.541, 3.104, 8.145], [-4.585, 3.073, 8.164], [-1.571, 3.086, 8.164], [-1.539, 6.158, 8.217], [-0.012, 3.259, 9.174], [-3.067, 9.057, 9.174], [0.025, 6.131, 9.33], [-3.103, 6.185, 9.33], [-3.078, 3.08, 9.362], [0.001, 1.54, 10.891], [-1.539, 6.158, 11.393], [-3.359, 4.781, 11.535], [-2.797, 1.376, 11.535], [-2.905, 8.024, 11.555], [-0.173, 4.291, 11.555], [-4.275, 6.52, 13.34], [1.197, 5.794, 13.34], [-4.248, 2.731, 13.357], [-1.908, 3.426, 13.357], [0.0, 1.539, 13.472], [-1.539, 6.157, 13.577], [-0.077, 4.069, 15.138], [-3.63, 4.694, 15.138], [-2.526, 1.462, 15.137], [-3.0, 8.244, 15.138], [-1.539, 6.156, 16.919], [0.001, 1.539, 16.889], [1.152, 5.78, 16.912], [-1.916, 3.466, 16.906], [-4.24, 2.69, 16.906], [-4.229, 6.534, 16.912], [-0.086, 4.078, 18.666], [-3.609, 4.699, 18.665], [-2.547, 1.457, 18.665], [-2.991, 8.235, 18.666], [-1.539, 6.156, 20.398], [0.001, 1.538, 20.412], [1.15, 5.78, 20.429], [-1.91, 3.464, 20.425], [-4.245, 2.691, 20.424], [-4.228, 6.532, 20.429]]}}], "notes_on_the_results": {"notes": ["the search could add or remove atoms at the chemical potentials given, as if from a reservoir, and the interface energy includes what that gained; had the two crystals been their only source, with pure elements left over, the same cells would give 2.10 J/m², or less if those elements reacted in turn"]}, "run_times": ["structure search with the learned potential PET-MAD, 2 runs (137 atoms): 863 to 914 s each on 16 vCPUs (AMD EPYC).", "r²SCAN relaxation in our DFT code (137 atoms): 115 s on 16 vCPUs (Intel Xeon).", "r²SCAN single point in our DFT code (137 atoms): 390 s on 16 vCPUs (Intel Xeon)."]}